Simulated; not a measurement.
{"series": "Guests making the same hops into vacancies of amorphous TiB₂, in which only the guest changes", "guest": "Zr", "host": "amorphous TiB₂", "what": "One Zr atom on a site of Ti, hopping into a vacancy of that site's element beside it. A real glass needn't diffuse by vacancies, which can close up, above all when it's warm.", "method": "Plane-wave PAW DFT in our DFT code, in neutral cells at the host's own lattice, with a Gaussian smearing of 0.1 eV and no vibrational terms. r²SCAN relaxed the atoms to about 0.025 eV/Å, and ran climbing-image elastic bands to 0.06, at the one k-point (¼, ¼, ¼) and without the program's default test that a top has only one unstable direction. Its energies are single points with a search for lower electronic states, on a shifted 2×2×2 mesh, with a smooth cutoff centred on 510 eV, and are extrapolated to no smearing. PBEsol and RPBE have the same structures, scaled to the host's volume in that functional, with no relaxation or search of their own, so a very low barrier can come out negative. They start from r²SCAN's state, or for a foreign guest from V to Ni afresh, with a moment on it.", "search": "The learned potential PET-MAD-S 1.6 tried 24 random vacancies, each with up to three of its nearest like atoms. 24 stayed open at both ends of a hop with a barrier, and each took its easiest such hop. r²SCAN ran 12 of them for the host's own atom, and these are among those that it confirmed. So they aren't a fair sample of all its sites, and probably favour that atom over a guest. A guest starts from that atom's band. The potential also relaxed three bowed paths for it, and r²SCAN ran the lowest that went another way, if that was about as low. Other neighbours' hops, and the vacancy's way back round the guest, weren't tried.", "definitions": "The substitution energy is that of exchanging a host atom for the guest, with both elements as reservoirs. It and the binding count from any lower state to which the host relaxed once its atom was put back (host_settled_by_eV). A vacancy's formation energy is against its own element too. The binding is positive where the guest makes the vacancy cheaper to form. The barrier is the path's top over its start. The activation over the host's own atom is the guest's barrier, less that atom's on the same hop and less the binding. An element's reference is its crystal, relaxed in each functional: hexagonal close-packed Zr; hexagonal close-packed Ti. A rate is (kT/h) exp(−barrier/kT), with that prefactor assumed, for a guest that is already at the start. It ignores the hop back, and so is no rate of diffusion. Neighbours lie within 0.45 Å of the sum of the two covalent radii. Charges and volumes are Bader's, and are null where the program warned of unstable basins at or beside the guest, and for Be, whose charges proved erratic. Moments are Hirshfeld's, and in a host that is otherwise no magnet a small one on the cell alone may be an artefact. atoms_near lists those within 3.6 Å of the guest, by their x, y and z from it in Å. band is at the one k-point, and gives each image's distance of the guest from its start in Å, and its energy in eV. Of the other bands, an unfinished one was usually stopped as too high, so its top is no saddle, and one to no well ends under 0.05 eV below its top. band's_warnings are the program's own codes. estimated_change_at_a_relaxed_volume_eV comes from the pressures and the bulk modulus, and isn't included in any value.", "lab_check": "This sort of host hasn't been checked. In metallic glasses, changes between guests in the main method's mean activation over the host's own atom missed those in measured activation energies of diffusion by 105% of their size.", "known_errors": "Sites differ, and one guest's barriers in one host scatter by a median 60% of their mean. A missed path leaves a barrier too high. Twice as many bowed paths from another seed moved 48 barriers by a mean of 0.000 eV (0.0% of their mean size). Going from the one k-point to the mesh moved 1309 barriers of voids and vacancies by a mean of 0.05 eV (5% of their mean size), and a 3×3×3 mesh then moved 16 voids' barriers by a mean of 0.02 eV (1% of their mean size). VASP's r²SCAN, on the same structures, differed from 23 barriers by a mean of 0.005 eV (0.5% of their mean size). The test of a top's order left 13 voids' barriers unchanged, 12 of them in metallic glasses. Three more, in trial cells of nitrides, gave no comparison, as the repeat found a lower start. No larger cell was tried.", "the_host": {"cells": "3 periodic cells with no surface, chosen from four or five for a low energy and no strong Bragg peak, though so small a cell can be partly ordered or demixed. Learned potentials quenched them from the melt (NEP89, under 1 GPa, at about 100 and 500 K/ps). The learned PET-MAD-S 1.6 annealed each briefly and kept whichever of 450 or more local disturbances, swaps of unlike atoms among them, lowered it, and r²SCAN relaxed it to about zero stress. Such a glass can still settle further, and a deposited film can be more porous, less pure or crystalline.", "atoms_in_a_cell": {"B": 80, "Ti": 40}, "in_r²SCAN_without_spin": {"density_g_cm3": 4.17, "one_cell's_rough_bulk_modulus_GPa": 210, "states_at_the_Fermi_level_per_eV_and_atom": 0.28, "mean_Bader_charges_e": {"B": -0.72, "Ti": 1.43}}}, "over_the_hops": {"on_Ti_sites": {"substitution_energy_eV": {"count": 4, "mean": {"r²SCAN": 0.44, "PBEsol": 0.4, "RPBE": 0.38}, "r²SCAN's_range": [0.05, 0.75], "r²SCAN's_standard_error": 0.15, "methods'_agreement_beyond_0.05_eV": {"on_each_member's_sign": {"agree": 3, "disagree": 0, "too_close_to_tell": 1}, "on_each_pair's_order": {"agree": 6, "disagree": 0}}}, "binding_to_the_vacancy_eV": {"count": 4, "mean": {"r²SCAN": 0.22, "PBEsol": 0.15, "RPBE": 0.18}, "r²SCAN's_range": [0.01, 0.47], "r²SCAN's_standard_error": 0.1, "methods'_agreement_beyond_0.05_eV": {"on_each_member's_sign": {"agree": 3, "disagree": 0, "too_close_to_tell": 1}, "on_each_pair's_order": {"agree": 5, "disagree": 0, "too_close_to_tell": 1}}}, "barrier_eV": {"count": 4, "mean": {"r²SCAN": 1.67, "PBEsol": 1.61, "RPBE": 1.63}, "r²SCAN's_range": [1.46, 1.87], "r²SCAN's_standard_error": 0.1, "methods'_agreement_beyond_0.05_eV": {"on_each_member's_sign": {"agree": 4, "disagree": 0}, "on_each_pair's_order": {"agree": 4, "disagree": 0, "too_close_to_tell": 2}}}, "activation_over_the_host's_own_atom_eV": {"count": 4, "mean": {"r²SCAN": -0.27, "PBEsol": -0.28, "RPBE": -0.23}, "r²SCAN's_range": [-0.6, 0.02], "r²SCAN's_standard_error": 0.17, "methods'_agreement_beyond_0.05_eV": {"on_each_member's_sign": {"agree": 2, "disagree": 0, "too_close_to_tell": 2}, "on_each_pair's_order": {"agree": 4, "disagree": 0, "too_close_to_tell": 2}}}}}, "hops": [{"hop": 1, "cell": 2, "between_sites_of": "Ti", "barrier_eV": {"r²SCAN": 1.84, "PBEsol": 1.85, "RPBE": 1.78}, "substitution_energy_eV": {"r²SCAN": 0.41, "PBEsol": 0.33, "RPBE": 0.37}, "binding_to_the_vacancy_eV": {"r²SCAN": 0.11, "PBEsol": 0.1, "RPBE": 0.11}, "activation_over_the_host's_own_atom_eV": {"r²SCAN": 0.02, "PBEsol": 0.04, "RPBE": 0.03}, "barrier_of_the_host's_own_atom_eV": {"r²SCAN": 1.7, "PBEsol": 1.71, "RPBE": 1.64}, "vacancy's_formation_energy_with_no_guest_eV": {"r²SCAN": 2.41, "PBEsol": 2.81, "RPBE": 2.27}, "log10_of_the_hop's_rate_per_s": {"100 °C": {"r²SCAN": -11.9, "PBEsol": -12.1, "RPBE": -11.2, "spread": 0.9}, "400 °C": {"r²SCAN": -0.6, "PBEsol": -0.7, "RPBE": -0.2, "spread": 0.5}}, "in_r²SCAN": {"with_no_vacancy": {"distance_from_the_site_Å": 0.1, "neighbours": {"B": {"count": 11, "shortest_Å": 2.38, "mean_Å": 2.55}, "Ti": {"count": 8, "shortest_Å": 2.87, "mean_Å": 3.14}}, "charge_e": 1.52, "volume_Å³": 12.6, "moment_μB": 0.0, "cell's_moment_μB": 0.5}, "at_the_start": {"neighbours": {"B": {"count": 11, "shortest_Å": 2.3, "mean_Å": 2.54}, "Ti": {"count": 7, "shortest_Å": 3.0, "mean_Å": 3.19}}, "charge_e": 1.6, "volume_Å³": 12.7, "moment_μB": 0.0, "cell's_moment_μB": 0.4}, "at_the_top": {"neighbours": {"B": {"count": 10, "shortest_Å": 2.26, "mean_Å": 2.55}, "Ti": {"count": 6, "shortest_Å": 2.65, "mean_Å": 3.28}}, "charge_e": 1.62, "volume_Å³": 12.9, "moment_μB": 0.0, "cell's_moment_μB": 0.3}, "moving_most_across_the_top": "the guest", "jump_Å": 2.29, "neighbours_left_behind": 11, "other_atoms_that_moved_over_1_Å": [], "band": [[0.0, 0.0], [0.2, 0.31], [0.8, 1.52], [1.3, 1.87], [2.0, 1.41], [2.3, 1.19], [2.3, 1.34], [2.3, 1.39]], "band's_warnings": ["neb_end_point"], "moved_with_spin": false, "rise_in_the_cell's_pressure_from_start_to_top_GPa": 0.43, "estimated_change_at_a_relaxed_volume_eV": {"barrier": 0.0}}}, {"hop": 2, "cell": 2, "between_sites_of": "Ti", "barrier_eV": {"r²SCAN": 1.51, "PBEsol": 1.49, "RPBE": 1.54}, "end_over_start_eV": {"r²SCAN": -1.13, "PBEsol": -1.16, "RPBE": -0.98}, "substitution_energy_eV": {"r²SCAN": 0.05, "PBEsol": 0.03, "RPBE": 0.03}, "binding_to_the_vacancy_eV": {"r²SCAN": 0.01, "PBEsol": 0.0, "RPBE": 0.0}, "activation_over_the_host's_own_atom_eV": {"r²SCAN": 0.02, "PBEsol": 0.02, "RPBE": 0.04}, "barrier_of_the_host's_own_atom_eV": {"r²SCAN": 1.49, "PBEsol": 1.47, "RPBE": 1.5}, "vacancy's_formation_energy_with_no_guest_eV": {"r²SCAN": 3.32, "PBEsol": 3.61, "RPBE": 3.05}, "log10_of_the_hop's_rate_per_s": {"100 °C": {"r²SCAN": -7.6, "PBEsol": -7.2, "RPBE": -7.9, "spread": 0.7}, "400 °C": {"r²SCAN": 1.8, "PBEsol": 2.0, "RPBE": 1.6, "spread": 0.4}}, "in_r²SCAN": {"with_no_vacancy": {"distance_from_the_site_Å": 0.2, "neighbours": {"B": {"count": 10, "shortest_Å": 2.38, "mean_Å": 2.59}, "Ti": {"count": 8, "shortest_Å": 2.85, "mean_Å": 3.18}}, "charge_e": 1.48, "volume_Å³": 13.3, "moment_μB": 0.0, "cell's_moment_μB": 0.5}, "at_the_start": {"neighbours": {"B": {"count": 10, "shortest_Å": 2.41, "mean_Å": 2.6}, "Ti": {"count": 7, "shortest_Å": 2.84, "mean_Å": 3.17}}, "charge_e": 1.5, "volume_Å³": 13.5, "moment_μB": 0.0, "cell's_moment_μB": 0.4}, "at_the_top": {"neighbours": {"B": {"count": 8, "shortest_Å": 2.23, "mean_Å": 2.55}, "Ti": {"count": 6, "shortest_Å": 2.95, "mean_Å": 3.25}}, "charge_e": 1.66, "volume_Å³": 14.4, "moment_μB": 0.0}, "moving_most_across_the_top": "the guest", "at_the_end": {"neighbours": {"B": {"count": 12, "shortest_Å": 2.32, "mean_Å": 2.59}, "Ti": {"count": 7, "shortest_Å": 3.32, "mean_Å": 3.52}}, "charge_e": 1.78, "volume_Å³": 13.6, "moment_μB": 0.0}, "jump_Å": 3.56, "neighbours_left_behind": 12, "other_atoms_that_moved_over_1_Å": [], "band": [[0.0, 0.0], [0.2, 0.17], [0.4, 0.6], [0.6, 0.83], [1.1, 1.3], [1.8, 1.64], [2.4, 1.01], [3.1, -0.3], [3.5, -0.83], [3.6, -1.06], [3.6, -1.21]], "moved_with_spin": false, "rise_in_the_cell's_pressure_from_start_to_top_GPa": -0.27, "estimated_change_at_a_relaxed_volume_eV": {"barrier": 0.01}}}, {"hop": 3, "cell": 3, "between_sites_of": "Ti", "barrier_eV": {"r²SCAN": 1.46, "PBEsol": 1.21, "RPBE": 1.34}, "end_over_start_eV": {"r²SCAN": -0.25, "PBEsol": -0.53, "RPBE": -0.32}, "substitution_energy_eV": {"r²SCAN": 0.55, "PBEsol": 0.51, "RPBE": 0.46}, "binding_to_the_vacancy_eV": {"r²SCAN": 0.47, "PBEsol": 0.27, "RPBE": 0.35}, "activation_over_the_host's_own_atom_eV": {"r²SCAN": -0.51, "PBEsol": -0.58, "RPBE": -0.47}, "barrier_of_the_host's_own_atom_eV": {"r²SCAN": 1.51, "PBEsol": 1.51, "RPBE": 1.46}, "vacancy's_formation_energy_with_no_guest_eV": {"r²SCAN": 3.97, "PBEsol": 4.35, "RPBE": 3.72}, "log10_of_the_hop's_rate_per_s": {"100 °C": {"r²SCAN": -6.9, "PBEsol": -3.4, "RPBE": -5.3, "spread": 3.5}, "400 °C": {"r²SCAN": 2.2, "PBEsol": 4.1, "RPBE": 3.1, "spread": 1.9}}, "in_r²SCAN": {"with_no_vacancy": {"distance_from_the_site_Å": 0.1, "neighbours": {"B": {"count": 10, "shortest_Å": 2.32, "mean_Å": 2.5}, "Ti": {"count": 8, "shortest_Å": 2.86, "mean_Å": 3.19}}, "charge_e": 1.6, "volume_Å³": 12.1, "moment_μB": 0.0}, "at_the_start": {"neighbours": {"B": {"count": 10, "shortest_Å": 2.32, "mean_Å": 2.55}, "Ti": {"count": 7, "shortest_Å": 3.05, "mean_Å": 3.34}}, "charge_e": 1.72, "volume_Å³": 12.9, "moment_μB": 0.0}, "at_the_top": {"neighbours": {"B": {"count": 11, "shortest_Å": 2.26, "mean_Å": 2.51}, "Ti": {"count": 6, "shortest_Å": 3.03, "mean_Å": 3.42}}, "charge_e": 1.77, "volume_Å³": 12.8, "moment_μB": 0.0, "atoms_near": "B 1.53 -1.36 0.96; B 0.75 1.03 1.97; B 0.83 -0.64 -2.13; B -1.95 0.54 -1.26; B -0.93 0.56 2.16; B -1.72 1.79 -0.14; B -0.60 0.22 -2.43; B 2.17 0.10 1.55; B 0.17 -2.26 1.43; B -1.76 -1.04 -1.79; B -1.21 -1.28 2.11; Ti 2.74 -0.87 -0.96; B 1.51 2.42 1.21; Ti -3.01 -0.44 0.79; B -2.22 1.67 1.50; Ti 0.67 -0.91 3.27; B 1.20 -2.39 -2.29; Ti -1.29 2.45 -2.23; B -2.46 -2.39 -1.06"}, "moving_most_across_the_top": "the guest", "at_the_end": {"neighbours": {"B": {"count": 12, "shortest_Å": 2.39, "mean_Å": 2.54}, "Ti": {"count": 5, "shortest_Å": 2.89, "mean_Å": 3.1}}, "charge_e": 1.64, "volume_Å³": 12.3, "moment_μB": 0.0}, "jump_Å": 2.57, "neighbours_left_behind": 12, "other_atoms_that_moved_over_1_Å": [], "band": [[0.0, 0.0], [0.2, 0.47], [0.4, 0.66], [0.7, 1.05], [1.2, 1.35], [1.9, 0.82], [2.3, -0.06], [2.6, -0.44]], "moved_with_spin": false, "rise_in_the_cell's_pressure_from_start_to_top_GPa": -0.45, "estimated_change_at_a_relaxed_volume_eV": {"barrier": 0.01}}}, {"hop": 4, "cell": 3, "between_sites_of": "Ti", "barrier_eV": {"r²SCAN": 1.87, "PBEsol": 1.9, "RPBE": 1.84}, "end_over_start_eV": {"r²SCAN": 0.1, "PBEsol": 0.04, "RPBE": 0.12}, "substitution_energy_eV": {"r²SCAN": 0.75, "PBEsol": 0.72, "RPBE": 0.66}, "binding_to_the_vacancy_eV": {"r²SCAN": 0.3, "PBEsol": 0.24, "RPBE": 0.27}, "activation_over_the_host's_own_atom_eV": {"r²SCAN": -0.6, "PBEsol": -0.59, "RPBE": -0.51}, "barrier_of_the_host's_own_atom_eV": {"r²SCAN": 2.16, "PBEsol": 2.25, "RPBE": 2.08}, "vacancy's_formation_energy_with_no_guest_eV": {"r²SCAN": 3.67, "PBEsol": 3.9, "RPBE": 3.43}, "log10_of_the_hop's_rate_per_s": {"100 °C": {"r²SCAN": -12.3, "PBEsol": -12.8, "RPBE": -11.9, "spread": 0.9}, "400 °C": {"r²SCAN": -0.8, "PBEsol": -1.1, "RPBE": -0.6, "spread": 0.5}}, "in_r²SCAN": {"with_no_vacancy": {"distance_from_the_site_Å": 0.1, "neighbours": {"B": {"count": 9, "shortest_Å": 2.32, "mean_Å": 2.47}, "Ti": {"count": 9, "shortest_Å": 2.78, "mean_Å": 3.16}}, "charge_e": 1.5, "volume_Å³": 12.2, "moment_μB": 0.0}, "at_the_start": {"neighbours": {"B": {"count": 10, "shortest_Å": 2.34, "mean_Å": 2.52}, "Ti": {"count": 8, "shortest_Å": 2.83, "mean_Å": 3.23}}, "charge_e": 1.59, "volume_Å³": 12.6, "moment_μB": 0.0, "atoms_near": "B -0.43 -1.14 2.00; B 1.89 1.39 -0.04; B -0.96 -2.10 0.63; B -0.13 -0.14 -2.43; B -1.70 0.34 -1.74; B -1.89 1.54 -0.53; B 0.47 -2.45 -0.51; B 0.89 -1.43 -1.90; B -1.90 1.31 1.27; Ti 1.91 0.26 2.08; Ti -1.43 -1.99 -1.69; Ti 0.12 2.38 -1.87; B -1.26 2.68 0.63; Ti 2.07 0.53 -2.28; Ti -3.04 -0.65 0.62; B 1.46 3.07 0.11; Ti 2.72 -2.07 -0.64; Ti 1.20 -2.72 1.92"}, "at_the_top": {"neighbours": {"B": {"count": 8, "shortest_Å": 2.27, "mean_Å": 2.54}, "Ti": {"count": 6, "shortest_Å": 2.73, "mean_Å": 3.25}}, "charge_e": 1.64, "volume_Å³": 13.4, "moment_μB": 0.0, "atoms_near": "B -2.04 0.34 0.94; B -2.05 0.46 -0.95; B 2.23 0.24 -0.57; B -0.25 -2.17 1.32; B -1.71 1.87 0.45; B 1.66 1.90 -0.56; B -1.48 -0.70 -2.12; Ti 2.00 -1.19 1.43; Ti 0.35 1.31 -2.60; B 0.08 -1.15 -2.80; B 0.41 2.92 -0.89; B 1.02 0.38 2.88; B -0.70 -3.09 -0.02; Ti -1.16 -0.81 2.86; B -0.66 3.17 0.45; Ti -2.82 -1.73 0.09; B 2.86 1.36 -1.69"}, "moving_most_across_the_top": "the guest", "at_the_end": {"neighbours": {"B": {"count": 9, "shortest_Å": 2.31, "mean_Å": 2.45}, "Ti": {"count": 7, "shortest_Å": 2.8, "mean_Å": 3.24}}, "charge_e": 1.67, "volume_Å³": 12.5, "moment_μB": 0.0}, "jump_Å": 2.56, "neighbours_left_behind": 11, "other_atoms_that_moved_over_1_Å": [], "band": [[0.0, 0.0], [0.0, 0.09], [0.1, 0.18], [0.6, 1.23], [1.3, 2.04], [2.0, 1.06], [2.6, 0.2]], "moved_with_spin": false, "rise_in_the_cell's_pressure_from_start_to_top_GPa": 0.17, "estimated_change_at_a_relaxed_volume_eV": {"barrier": 0.0}}}], "run_times": ["r²SCAN relaxations and elastic bands in our DFT code, for a hop into a vacancy, 4 runs (119 atoms): 24 to 36 s each on one H200.", "searches for lower electronic states, and single points in r²SCAN, PBEsol and RPBE, in our DFT code, 6 runs (119 to 120 atoms): 23 to 74 s each on one H200.", "a search for paths on the learned potential PET-MAD-S 1.6, 4 runs (119 atoms): 693 to 942 s each on 4 vCPUs (AMD EPYC).", "r²SCAN relaxations and elastic bands in our DFT code, for a hop into a vacancy, 4 runs (119 atoms): 20 to 26 s each on one H100.", "searches for lower electronic states, and single points in r²SCAN, PBEsol and RPBE, in our DFT code, 9 runs (119 to 120 atoms): 25 to 84 s each on one H100.", "r²SCAN relaxations in our DFT code, of a guest on the host's site, 4 runs (120 atoms): 57 to 120 s each on 8 vCPUs (AMD EPYC 9755).", "r²SCAN relaxation of an element's crystal in our DFT code, 2 runs (2 atoms): 12 s each on 8 vCPUs (AMD EPYC).", "PBEsol relaxation of an element's crystal in our DFT code, 2 runs (2 atoms): 8 s each on 8 vCPUs (AMD EPYC).", "RPBE relaxation of an element's crystal in our DFT code, 2 runs (2 atoms): 8 to 9 s each on 8 vCPUs (AMD EPYC)."]}